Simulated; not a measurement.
{"step": "Ta(N(CH3)2)3(NH2)* → Ta(N(CH3)2)3* + NH2*", "face": "ε-TaN(10-11)", "about": "Part of a network of reactions for the thermal atomic layer deposition of TaN on itself. The slab was cut from the crystal at rev-vdW-DF2's lattice (a = 5.210, c = 2.913 Å), and is 9.2 Å thick, with its lowest 58% of atoms held and N outermost. In rev-vdW-DF2 it had the lowest surface energy of 12 endings with the film's own formula, of 4 low-index faces that aren't polar, each in its smallest cell. In rev-vdW-DF2's tests of this slab with Cl, CO and an adatom, a finer k-mesh than the energies' moved an energy of adsorption by up to 0.02 eV (0.7%), a wider cell (where the site was the same) by 0.006 eV (0.3%), and more held layers by 0.03 eV (1.1%), where the percentages are of those energies' mean size. Vibrations are taken on a rigid slab, so by the reduced mass the stretch of a bond to one of its N, other than H's, can be a quarter or more too low. The film is taken to be this form of the crystal, though it may grow in another, or be amorphous.", "method": "Plane-wave PAW DFT in our DFT code. rev-vdW-DF2 made the structures and vibrations, from starts that learned potentials proposed, and r²SCAN+rVV10, optB88-vdW and RPBE are single points on those structures. optB88-vdW is close kin to rev-vdW-DF2, so their agreement shows little, and RPBE has no dispersion, so it binds large fragments too weakly. A star marks what is adsorbed. Each fragment is alone in its cell on a clean face, where a film that grows is crowded and rough. Energies are electronic, with no zero-point energy unless they say so. The slab is Ta84N84, with its lowest 98 atoms held, in a cell of 1.96 nm² by 27.5 Å, with a dipole correction. Its k-mesh is 2×2 shifted for structures and 2×2 shifted for energies, which are extrapolated from a Gaussian smearing of 0.2 eV. Each energy had a search for lower electronic states. rev-vdW-DF2's also tested for a magnet, and the other methods have spin only where it found one. Wavenumbers are with the slab held still, so by the reduced mass the stretch of a bond to one of its atoms is too low, by up to about half where that atom is much the lighter. Reactants and products are each at their lowest found, and apart, from runs that aren't among those timed here. Atoms count as bonded within 1.22 times the sum of their covalent radii plus 0.1 Å, and hollows of different stacking aren't told apart.", "search": "The learned potential PET-MAD began 18 scans and 40 guesses with the bonds half made, and refined the lowest, which it also tried at 24 other places. Another learned potential climbed from 32 copies of the lowest tops. DFT tried 2 of the lowest paths, and a lower one may exist. Moves between sites and conformers are taken to be faster than the step. One calculator jumped between all these structures, which is the likely cause of any warning on its trajectory's energy.", "known_errors": ["Against 15 barriers of small molecules on Ru, Rh, Ir and NiAl, derived from measurements (three are those of functionals that match molecular beams, one of them RPBE), the mean absolute error was 0.41 eV (46% of the mean size) in rev-vdW-DF2, 0.50 (55%) in r²SCAN+rVV10, 0.35 (39%) in optB88-vdW and 0.16 (18%) in RPBE. On average rev-vdW-DF2 put the 7 from the gas 0.56 eV (77%) too low, the 5 splittings on the surface 0.29 eV (31%) too low and the 3 recombinations 0.28 eV (22%) too high. In rev-vdW-DF2, 29 differences between them of over 0.2 eV (0.87 on average) were 58% off, and 86% had the right sign. So rev-vdW-DF2 missed our pass mark (0.2 eV and 25%, with differences under 50% off and 85% right in sign). RPBE met it. Trends between faces are barely tested. No measured case had a halogen, a precursor or a large ligand, or was on Mo or a silicide.", "In all 26 whole reactions that were checked against tabulated enthalpies (of metal halides, carbonyls and RuO₄), all four methods put the way from the gaseous precursor to the film too far uphill, by a mean 1.6 to 1.9 eV a molecule (47% to 57% of the mean size). Their spread doesn't show this error, and how it's shared among the steps is unknown.", "A random 162 steps were searched again on PET-MAD alone, about three times as hard and from another seed. In rev-vdW-DF2 its top was over 0.1 eV lower (about 14% of a typical barrier) in 24, and that much higher in 11. Only 10 of the lower ones were converged saddles that lead to the products, and those were at most 0.5 eV lower.", "As a test of the program alone, VASP made r²SCAN+rVV10 single points on the same structures for 1099 steps of smaller fragments without spin. Its barriers differed from our DFT code's by a mean 0.004 eV (0.6% of their mean size), and by at most 0.03."], "outcome": "The top is a saddle that was converged on DFT's forces, with a negative curvature along its mode. DFT relaxations from its two sides gave the structures before and after it. Those could stop at 0.05 eV/Å, so either may be a shelf and no true minimum.", "top_above_the_reactants_eV": {"rev-vdW-DF2": 1.31, "r²SCAN+rVV10": 1.44, "optB88-vdW": 1.27, "RPBE": 0.86, "range": "0.58 eV, 48% of their mean size (0.17 eV without RPBE)"}, "reaction_energy_eV": {"rev-vdW-DF2": -0.55, "r²SCAN+rVV10": -0.5, "optB88-vdW": -0.57, "RPBE": -0.78, "range": "0.28 eV, 47% of their mean size (0.07 eV without RPBE)", "signs": "agree"}, "rates": {"about": "By transition-state theory, at kT/h over the highest in free energy of the top and the two sides, with no tunnelling, diffusion or count of equivalent paths. Where two fragments meet, a constant is per site, and is to be multiplied by both coverages. The adsorbate's atoms vibrate harmonically on a rigid slab, with imaginary modes and those under 50 cm⁻¹ raised to that, which understates the entropy of what is loosely bound.", "°C": [200, 300, 400], "forward": {"rev-vdW-DF2_zero_point_change_to_the_top_eV": -0.13, "rev-vdW-DF2_prefactor_over_the_top_at_300_°C_per_s": "4.6e+14", "log10_rate_constant_per_s": {"rev-vdW-DF2": [2.0, 4.3, 5.9], "r²SCAN+rVV10": [0.6, 3.1, 5.0], "optB88-vdW": [2.3, 4.6, 6.2], "RPBE": [6.7, 8.2, 9.3], "range": [6.1, 5.1, 4.3], "range_without_RPBE": [1.7, 1.5, 1.2]}}, "backward": {"rev-vdW-DF2_zero_point_change_to_the_top_eV": -0.06, "rev-vdW-DF2_prefactor_over_the_top_at_300_°C_per_s": "2.7e+13", "log10_rate_constant_per_s": {"rev-vdW-DF2": [-5.8, -2.4, 0.0], "r²SCAN+rVV10": [-6.6, -3.1, -0.6], "optB88-vdW": [-5.6, -2.3, 0.1], "RPBE": [-3.5, -0.5, 1.6], "range": [3.1, 2.6, 2.2], "range_without_RPBE": [1.0, 0.8, 0.7]}}}, "in_rev-vdW-DF2": {"apart": {"Ta(N(CH3)2)3(NH2)*": "Ta to 1 N and 4 Ta; N to 1 Ta (×3)", "Ta(N(CH3)2)3*": "Ta to 1 N and 4 Ta; N to 1 Ta (×2)", "NH2*": "N to 2 Ta"}, "along_the_path": {"before": {"eV_against_the_top_on_the_structures_mesh": -0.09, "parting_Ta1–N29_Å": 2.42, "bonded": "Ta to 1 N and 2 Ta; N to 1 Ta (×2)"}, "top": {"eV_against_the_top_on_the_structures_mesh": 0.0, "parting_Ta1–N29_Å": 2.66, "bonded": "Ta to 1 N and 2 Ta; N to 1 Ta (×2)"}, "after": {"eV_against_the_top_on_the_structures_mesh": -0.23, "parting_Ta1–N29_Å": 3.3, "bonded": "Ta to 1 N and 2 Ta; N to 1 Ta; N to 2 Ta"}}, "at_the_top": {"bonds_to_the_slab_Å": {"Ta1–N(s)": [1.94], "Ta1–Ta(s)": [3.09, 3.14], "N15–Ta(s)": [2.31], "N29–Ta(s)": [2.21]}, "own_bonds_Å": {"Ta1–N6": 2.0, "C2–N6": 1.45, "N6–C7": 1.47, "Ta1–N15": 2.15, "C11–N15": 1.49, "N15–C16": 1.49, "Ta1–N24": 1.99, "C20–N24": 1.46, "N24–C25": 1.46, "Ta1–N29": 2.66}, "bader_charge_e": 0.14, "bader_charges_e": {"Ta1": 2.26, "C2": 0.33, "N6": -1.14, "C7": 0.31, "C11": 0.28, "N15": -1.2, "C16": 0.28, "C20": 0.32, "N24": -1.15, "C25": 0.33, "N29": -1.27}, "work_function_eV": {"clean": 4.27, "with_it": 3.23}, "d_band_centre_of_the_bonded_atoms_when_clean_eV": 0.84, "largest_move_of_a_slab_atom_Å": 0.12, "wavenumbers_cm-1": "11i 30 51 65 75 84 94 118 127 137 160 167 185 196 203 219 224 227 247 249 256 262 273 288 308 320 323 349 364 411 476 493 528 541 700 802 889 923 931 999 1030 1037 1049 1054 1073 1090 1100 1106 1109 1124 1125 1199 1225 1233 1364 1378 1387 1397 1402 1406 1409 1415 1415 1419 1425 1432 1433 1436 1438 1448 1451 1453 1460 2708 2870 2871 2878 2880 2894 2907 2913 2924 2925 2934 2957 2983 2985 2988 3030 3031 3054 3266 3411", "structure_Å": "Ta1 0.00 0.00 1.88; C2 2.90 -1.15 2.34; H3 2.63 -1.88 1.57; H4 3.33 -1.69 3.21; H5 3.73 -0.51 1.94; N6 1.77 -0.35 2.75; C7 2.16 0.50 3.89; H8 2.48 -0.12 4.75; H9 1.33 1.15 4.22; H10 3.01 1.15 3.61; C11 -2.50 -1.82 2.31; H12 -3.02 -0.93 1.93; H13 -3.03 -2.72 1.96; H14 -2.51 -1.80 3.41; N15 -1.10 -1.85 1.81; C16 -0.43 -3.02 2.43; H17 -0.97 -3.94 2.16; H18 -0.43 -2.92 3.53; H19 0.61 -3.10 2.08; C20 -2.02 2.05 3.02; H21 -1.79 2.90 3.69; H22 -3.07 1.74 3.22; H23 -1.98 2.39 1.98; N24 -1.10 0.94 3.25; C25 -1.19 0.44 4.61; H26 -0.90 1.22 5.34; H27 -2.22 0.12 4.86; H28 -0.53 -0.43 4.76; N29 1.04 2.33 1.14; H30 0.18 2.63 1.63; H31 1.82 2.41 1.80; Ta(s) 1.44 0.49 -0.87; Ta(s) -0.92 -1.76 -0.49; N(s) -0.43 0.20 0.00; Ta(s) 1.17 3.83 -0.48"}}, "notes": ["Whatever has over nine atoms other than H is in a wider cell than the rest. Each energy is taken against its own cell's clean slab."], "run_times": ["a search for a fragment's poses with the learned potential PET-MAD (199 atoms): 2,743 s on 16 vCPUs (Intel Xeon).", "a search for a step's saddles with the learned potential PET-MAD (199 atoms): 1,794 s on 16 vCPUs (Intel Xeon).", "rev-vdW-DF2 search for a saddle and its ends in our DFT code, with the learned potential PET-MAD choosing the steps, 2 runs (199 atoms): 1,530 to 4,293 s each on 16 vCPUs (AMD EPYC).", "rev-vdW-DF2 relaxation of a slab in our DFT code (168 atoms): 202 s on 16 vCPUs (Intel Xeon).", "a run of our DFT code that needed more memory, 2 runs (168 to 199 atoms): 312 to 887 s each on 16 vCPUs (AMD EPYC, Intel Xeon).", "rev-vdW-DF2 single point on a slab in our DFT code, with a search for lower electronic states, 2 runs (168 to 199 atoms): 583 to 890 s each on 32 vCPUs (AMD EPYC).", "r²SCAN+rVV10 single point on a slab in our DFT code, with a search for lower electronic states, 2 runs (168 to 199 atoms): 625 to 1,000 s each on 16 vCPUs (AMD EPYC, Intel Xeon).", "optB88-vdW single point on a slab in our DFT code, with a search for lower electronic states, 2 runs (168 to 199 atoms): 483 to 496 s each on 16 vCPUs (Intel Xeon).", "RPBE single point on a slab in our DFT code, with a search for lower electronic states, 2 runs (168 to 199 atoms): 217 to 431 s each on 16 vCPUs (AMD EPYC, Intel Xeon).", "rev-vdW-DF2 single point on a slab in our DFT code, with a search for lower electronic states (168 atoms): 192 s on 16 vCPUs (AMD EPYC).", "searches for saddles and their ends with a learned potential, and not DFT (199 atoms): 36 s on one shared H100.", "rev-vdW-DF2 force constants of an adsorbate by finite differences in our DFT code, 6 runs (199 atoms): 3,233 to 10,825 s each on 16 vCPUs (AMD EPYC, Intel Xeon)."]}